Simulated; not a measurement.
{"formula": "TaVF6", "space_group": "R-3m", "property": "magnetic ground state among collinear orders", "method": {"name": "r²SCAN+U (U = 1 eV on V)", "program": "dft", "known_error": "On oxides and halides with a U in our tests, it told rightly whether a magnet has a net moment or is an antiferromagnet in 158 of 184, missed measured ordered moments by 0.3 μB on average, and gave an order to 10 of 11 that really have none. Its competing phases and elements may have used one too. Put on one zero, their energies agreed within 0.13 meV per atom in nine of ten, but about one magnetic run in fifty ended in another state."}, "notes": ["The moments are spins alone, and a site's is that within a sphere whose radius is about 0.4 of its atom's shortest bond. That holds only a third to three quarters of a 4d or 5d ion's spin.", "The values with spin–orbit coupling rest on a further run, with no atom moved and the spins started along c. All the others leave it out.", "With spin–orbit coupling a gap in r²SCAN+U is usually too narrow, so it needn't be nearer the real one than the gap without.", "The magnetic orders were compared without spin–orbit coupling, which is strong on Ta, and can change which is lowest."], "caution": "Some of these results are doubtful; see the notes after them.", "values": {"magnetic_order": "ferrimagnetic", "kind_of_order_is_decided_in_this_method": true, "net_moment_μB_per_formula_unit": 2.0, "magnetisation_T": 0.18, "site_moments_μB": {"Ta": -0.37, "V": 2.25}, "with_spin_orbit": {"sizes_of_spin_moments_μB": {"Ta": 0.35, "V": 2.25}, "net_spin_moment_μB_per_formula_unit": 2.04}, "without_it_on_the_same_k_points": {"sizes_of_spin_moments_μB": {"Ta": 0.37, "V": 2.25}, "net_spin_moment_μB_per_formula_unit": 2.0}, "list_of_orders": [{"order": "the ground state's order (spins opposed in all of the Ta–V pairs at 4.04 Å and none of the Ta–Ta pairs at 5.55 Å)", "energy_meV_per_magnetic_atom": -19.7}, {"order": "spins opposed in 2/3 of the Ta–V pairs at 4.04 Å and 2/3 of the Ta–Ta pairs at 5.55 Å", "energy_meV_per_magnetic_atom": -15.3}, {"order": "spins opposed in half of the Ta–V pairs at 4.04 Å and all of the Ta–Ta pairs at 5.55 Å", "energy_meV_per_magnetic_atom": -11.5}, {"order": "parallel spins", "energy_meV_per_magnetic_atom": 0}]}, "structure": {"cell": {"a": 5.892, "c": 13.105}, "sites": [["Ta", "3a", 0, 0, 0], ["V", "3b", 0, 0, 0.5], ["F", "18h", 0.1664, 0.8336, 0.5896]], "relaxed_in": "r²SCAN+U (U = 1 eV on V)", "starting_structure": "a calculated one from the Alexandria database"}, "ground_state": {"method": "r²SCAN+U", "program": "dft", "energy_above_hull_meV_per_atom": 82}, "notes_on_the_results": {"notes": ["By their coarse meshes of k-points, the list's energies can be several meV off.", "Another structure of this formula, one built by analogy with a form of NbVF₆, in space group P-1, lies 7 meV per atom below the crystal.", "Spins are opposed in all of the Ta–V pairs at 4.04 Å and in none of the Ta–Ta pairs at 5.54 Å. The pairs that F bridges at over 140° are Ta–F–V at 4.04 Å (176°), all opposed.", "This is the lowest state found from seven collinear starts. The list's distances and energies, per Ta or V atom, are from rougher runs with fewer k-points, on the structure relaxed from parallel spins. With the two compared states relaxed and with the full k-points, this state lies 21 meV per Ta or V atom below parallel spins. The list leaves out further states, from −11.3 up.", "The crystal has moments on Ta, which has no U, and in our tests on such compounds the gap in r²SCAN+U was typically a third of HSE06's."]}}